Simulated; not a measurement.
{"formula": "CsSm2CuSe4", "space_group": "Cmcm", "property": "phonon spectrum", "method": {"name": "harmonic phonons by finite displacements in r²SCAN+rVV10", "program": "Our DFT code for the forces and phonopy 4.13 for the interpolation, with our own scripts for the force constants and sums", "known_error": "In our tests of r²SCAN on insulators without moments, the highest optical frequency at Γ, without any longitudinal shift, was typically 1.3% from the measured one (91 crystals) and the entropy at 298 K 1.2% (62), with nine in ten within about 6 and 4%, but one soft polar mode was 30% too low."}, "notes": ["The force constants are from frozen waves at 6 distinct wavevectors, on a superlattice that is at least 8 Å across.", "The LO–TO splitting is from Born charges and ε∞ found by perturbation theory in our DFT code with r²SCAN.", "The optical frequencies at Γ are without the shift of the longitudinal modes.", "On a superlattice under 10 Å across the displacements may be off by 5% or more, since it has few of the long waves on which they rest.", "The sums over the modes are given whether or not the crystal survives to each temperature, and leave out anharmonicity and thermal expansion.", "The sums also lack the part of the 4f electrons that are held in the core.", "An instability between the calculated wavevectors could be missed, as could a weak one to a uniform strain.", "The Debye temperature is that of a Debye spectrum with the same mean frequency, and can lie far from the usual one, which rests on the sound waves.", "The dispersion's lines are in the reciprocal axes of the conventional cell, and run from Γ up to the wave that doubles the primitive cell. A point with * is interpolated, which is least sure for the lowest branches, and can make a real mode imaginary. At ζ = 0 the longitudinal modes have their shift for that direction. On a superlattice under 10 Å across, a low mode with * can be off by half or more, as one was in our test of HfVGe.", "Wavevectors q are in the reciprocal axes of the conventional cell. After ≡ comes the shortest equivalent one.", "Our tests of these vibrations against measurement had no crystal with a partly filled 4f shell in the core.", "The remaining notes are on the crystal's structure and ground state.", "Sm is calculated as trivalent, with its 4f electrons held in the core, so their moment and levels are left out. Its PAW file is pslibrary's, regenerated with an added f projector that was set by agreement with VASP.", "Sm's empty 4f level may really lie below the conduction band, and narrow the gap.", "r²SCAN+rVV10 puts Cu's and Ag's filled d levels too high, so such a compound's gap is typically 0.6 to 1.1 eV too narrow, and can close."], "values": {"has_imaginary_modes": false, "highest_frequency_cm-1": 214, "optical_frequencies_at_gamma_cm-1": [34, 39, 45, 56, 58, 60, 62, 63, 71, 73, 74, 75, 78, 79, 80, 91, 94, 96, 102, 107, 108, 113, 115, 116, 116, 141, 142, 146, 147, 147, 150, 154, 163, 164, 167, 170, 172, 174, 175, 176, 189, 189, 200, 200, 205], "highest_longitudinal_frequency_at_gamma_cm-1": 214, "frequencies_at_zone_boundary_cm-1": {"q = (0, 0, 1/2)": [21, 21, 23, 23, 42, 42, 54, 54, 62, 62, 62, 62, 74, 74, 79, 79, 81, 81, 89, 89, 99, 99, 111, 111, 114, 114, 116, 116, 142, 142, 146, 146, 150, 150, 158, 158, 169, 169, 175, 175, 175, 175, 189, 189, 199, 199, 210, 210], "q = (1, 0, 0) ≡ (0, 1, 0)": [32, 44, 46, 49, 50, 50, 53, 54, 54, 54, 56, 56, 67, 75, 75, 76, 77, 78, 87, 96, 98, 100, 105, 106, 110, 116, 117, 117, 142, 142, 146, 146, 154, 159, 162, 163, 165, 167, 169, 175, 176, 181, 186, 189, 189, 196, 210, 210], "q = (1, 0, 1/2) ≡ (0, 1, 1/2)": [38, 38, 47, 47, 48, 48, 52, 52, 55, 55, 59, 59, 73, 73, 76, 76, 81, 81, 88, 88, 93, 93, 103, 103, 117, 117, 119, 119, 142, 142, 146, 146, 156, 156, 160, 160, 171, 171, 173, 173, 175, 175, 188, 188, 194, 194, 209, 209], "q = (1/2, 1/2, 0)": [54, 58, 59, 60, 62, 62, 69, 69, 70, 73, 73, 73, 76, 78, 86, 87, 93, 93, 96, 100, 101, 101, 108, 110, 112, 123, 137, 138, 140, 140, 150, 150, 154, 158, 159, 163, 163, 167, 172, 172, 176, 176, 178, 178, 189, 189, 193, 195], "q = (1/2, 1/2, 1/2)": [57, 57, 60, 60, 61, 61, 69, 69, 71, 71, 75, 75, 78, 78, 85, 85, 91, 91, 95, 95, 100, 100, 112, 112, 118, 118, 138, 138, 140, 140, 151, 151, 155, 155, 160, 160, 165, 165, 171, 171, 173, 173, 185, 185, 188, 188, 192, 192]}, "dispersion_cm-1": {"(ζ, 0, 0)": {"ζ = 0": [0, 0, 0, 34, 39, 45, 56, 58, 60, 61, 63, 71, 73, 74, 75, 78, 79, 80, 91, 94, 96, 102, 107, 108, 113, 115, 116, 130, 141, 146, 147, 147, 150, 154, 163, 164, 167, 171, 171, 172, 175, 176, 189, 189, 197, 200, 200, 205], "ζ = 1/2*": [58, 58, 59, 60, 61, 62, 66, 68, 69, 71, 72, 75, 76, 77, 87, 88, 89, 92, 97, 99, 101, 101, 107, 113, 117, 119, 137, 138, 141, 142, 147, 152, 153, 158, 159, 161, 164, 168, 172, 172, 176, 176, 176, 179, 189, 190, 193, 195], "ζ = 1": [32, 44, 46, 49, 50, 50, 53, 54, 54, 54, 56, 56, 67, 75, 75, 76, 77, 78, 87, 96, 98, 100, 105, 106, 110, 116, 117, 117, 142, 142, 146, 146, 154, 159, 162, 163, 165, 167, 169, 175, 176, 181, 186, 189, 189, 196, 210, 210]}, "(0, ζ, 0)": {"ζ = 0": [0, 0, 0, 34, 39, 45, 56, 58, 60, 61, 63, 71, 73, 74, 75, 78, 79, 80, 91, 94, 96, 102, 107, 108, 115, 116, 117, 120, 141, 142, 146, 147, 147, 154, 162, 163, 167, 170, 171, 174, 175, 176, 189, 189, 195, 200, 200, 212], "ζ = 1/2*": [21, 28, 39, 39, 43, 47, 48, 54, 58, 61, 62, 62, 70, 73, 76, 77, 78, 85, 89, 96, 97, 102, 105, 105, 112, 116, 117, 119, 141, 142, 146, 146, 151, 156, 163, 163, 165, 168, 168, 174, 175, 182, 189, 189, 190, 196, 206, 210], "ζ = 1": [32, 44, 46, 49, 50, 50, 53, 54, 54, 54, 56, 56, 67, 75, 75, 76, 77, 78, 87, 96, 98, 100, 105, 106, 110, 116, 117, 117, 142, 142, 146, 146, 154, 159, 162, 163, 165, 167, 169, 175, 176, 181, 186, 189, 189, 196, 210, 210]}, "(0, 0, ζ)": {"ζ = 0": [0, 0, 0, 35, 39, 45, 56, 58, 60, 61, 63, 71, 73, 74, 76, 79, 80, 80, 91, 94, 96, 107, 107, 108, 113, 115, 116, 117, 141, 142, 146, 147, 149, 150, 154, 164, 167, 171, 172, 174, 175, 176, 189, 189, 199, 200, 205, 214], "ζ = 1/4*": [11, 12, 22, 31, 33, 49, 57, 57, 58, 62, 63, 64, 73, 75, 79, 80, 80, 80, 88, 93, 98, 102, 108, 112, 114, 114, 116, 117, 141, 142, 146, 147, 150, 150, 155, 162, 168, 171, 173, 174, 175, 176, 189, 189, 199, 200, 206, 213], "ζ = 1/2": [21, 21, 23, 23, 42, 42, 54, 54, 62, 62, 62, 62, 74, 74, 79, 79, 81, 81, 89, 89, 99, 99, 111, 111, 114, 114, 116, 116, 142, 142, 146, 146, 150, 150, 158, 158, 169, 169, 175, 175, 175, 175, 189, 189, 199, 199, 210, 210]}}, "density_of_states": {"bin_width_cm-1": 20, "percent_of_modes": [0, 2, 10, 17, 15, 10, 4, 14, 15, 10, 2]}, "mean_frequency_cm-1": 118, "mean_frequency_by_element_cm-1": {"Cs": 74, "Sm": 102, "Cu": 112, "Se": 139}, "debye_temperature_of_the_mean_frequency_K": 227, "widest_gap_cm-1": 0, "zero_point_energy_meV_per_atom": 22.0, "vibrational_free_energy_meV_per_atom": {"50 K": 21, "100 K": 15, "200 K": -12, "298 K": -50, "600 K": -210, "1000 K": -484}, "vibrational_entropy_J_per_K_mol_atoms": {"50 K": 6.5, "100 K": 17.3, "200 K": 32.3, "298 K": 41.8, "600 K": 59.0, "1000 K": 71.7}, "isochoric_heat_capacity_J_per_K_mol_atoms": {"50 K": 11.4, "100 K": 19.4, "200 K": 23.3, "298 K": 24.2, "600 K": 24.7, "1000 K": 24.9}, "isochoric_specific_heat_at_298_K_J_per_g_K": 0.238, "mean_on_site_force_constant_N_per_m": {"Cs": 47, "Sm": 109, "Cu": 54, "Se": 99}, "rms_displacement_along_one_axis_at_298_K_Å": {"Cs": 0.116, "Sm": 0.094, "Cu": 0.124, "Se": 0.098}, "rms_displacement_along_one_axis_at_0_K_Å": {"Cs": 0.044, "Sm": 0.037, "Cu": 0.053, "Se": 0.043}, "rms_displacement_by_axis_at_298_K_Å": {"Cs": {"a": 0.111, "b": 0.107, "c": 0.13}, "Sm": {"a": 0.089, "b": 0.096, "c": 0.096}, "Cu": {"a": 0.132, "b": 0.122, "c": 0.116}, "Se": {"a": 0.091, "b": 0.1, "c": 0.102}}}, "structure": {"cell": {"a": 4.189, "b": 14.672, "c": 14.51}, "sites": [["Cs", "4c", 0, 0.1064, 0.25], ["Sm", "8f", 0, 0.3656, 0.0615], ["Cu", "4c", 0, 0.8341, 0.25], ["Se", "4a", 0, 0, 0], ["Se", "4c", 0, 0.4219, 0.25], ["Se", "8f", 0, 0.2599, 0.6099]], "relaxed_in": "r²SCAN+rVV10", "starting_structure": "a measured one from the Crystallography Open Database"}, "ground_state": {"method": "r²SCAN+rVV10", "program": "our DFT code", "energy_above_hull_meV_per_atom": 0, "magnetic_order_without_4f_moments": "none"}, "notes_on_the_results": {"notes": ["The zone's boundary is listed only where a wave doubles the cell. The softest mode there has 39% of its kinetic energy on Sm, 39% on Se and 14% on Cs, and moves the atoms mostly along b.", "The spectrum has no gap wider than 6 cm⁻¹."]}, "run_times": {"this_property": ["Our DFT code, r²SCAN+rVV10 single point, 71 runs: from 46 s (16 atoms, 128 k-points) to 2.8 min (32 atoms, 64 k-points) on 16 vCPUs (AMD EPYC), summing to 2.1 h.", "Our DFT code, r²SCAN DFPT permittivity and Born charges with their ground state (16 atoms, 80 k-points, 384-point k-mesh for the field's response in a reduced basis): 14 min on 16 vCPUs (AMD EPYC).", "phonopy, phonon spectrum and thermal properties from given force constants (16 atoms): 4 s on 4 vCPUs (AMD EPYC).", "phonopy, phonon density of states from given force constants (16 atoms): 3 s on 4 vCPUs (AMD EPYC).", "phonopy, phonon dispersion from given force constants (16 atoms): 2 s on 4 vCPUs (AMD EPYC).", "Together these used 38 vCPU-hours."]}}